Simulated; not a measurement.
{"formula": "K3NpPu2O9", "space_group": "P-3m1", "property": "band gap", "method": {"name": "HSE06, without phonons or spin–orbit coupling", "program": "dft", "known_error": "We have no test on such magnets, and in our tests on four magnetic dioxides of actinides HSE06 missed the measured gap by 0.3 eV on average."}, "notes": ["Whether the gap is direct is judged in the zone of the magnetic cell, which is twice as large as the crystal's primitive cell and folds its bands.", "Spin–orbit coupling, which is left out, splits a partly filled f shell, and may change this gap markedly.", "The remaining notes are on the crystal's structure and ground state.", "A partly filled 5f shell has several states in r²SCAN, and a calculation can end in one that is up to 0.1 eV per atom above the lowest, with another gap and another ranking of the magnetic orders.", "The ground state's moments on neptunium and plutonium are the spins alone, without the orbital moments that spin–orbit coupling brings. The real moments on neptunium and plutonium, and their order, may be quite different, or they may vanish.", "r²SCAN puts the filled 5f levels of neptunium and plutonium too high and the empty ones too low, so the real gap may be much wider than r²SCAN's, as it was by 1.5 to 2 eV in our tests of three dioxides.", "r²SCAN can choose the wrong magnetic order, or give one to a crystal that really has none."], "caution": "The crystal's structure or ground state is in some doubt; see the notes after the results.", "structure": {"cell": {"a": 6.039, "c": 7.429}, "sites": [["K", "1a", 0, 0, 0], ["K", "2d", "1/3", "2/3", 0.3323], ["Np", "1b", 0, 0, 0.5], ["Pu", "2d", "1/3", "2/3", 0.8341], ["O", "3e", 0.5, 0, 0], ["O", "6i", 0.1618, 0.8382, 0.6599]], "relaxed_in": "r²SCAN", "starting_structure": "a calculated one from the Alexandria database"}, "values": {"band_gap_eV": 2.23, "gap_type": "indirect", "least_direct_gap_eV": 2.33, "band_gap_with_spin_orbit_eV": null}, "ground_state": {"method": "r²SCAN", "program": "dft", "energy_above_hull_meV_per_atom": 45, "band_gap_eV": 0.77, "band_gap_with_spin_orbit_eV": 0.68, "magnetic_order": "antiferromagnetic"}, "notes_on_the_results": {"notes": ["HSE06 with spin–orbit coupling isn't set up here for magnets. The change that the coupling makes in r²SCAN would leave a gap of 2.14 eV, but what it does to this partly filled shell there needn't hold in HSE06.", "The remaining notes are on the crystal's structure and ground state.", "In its magnetic order, a distortion shifts atoms by up to 0.06 Å, which is averaged out in the structure that is given."]}, "run_times": {"this_property": ["HSE06 single point with band energies, 2 runs (30 atoms, 18 k-points, bands at 8 k-points, spin-polarised): 17 to 45 min each on 16 vCPUs (Intel Xeon).", "PBEsol+U single point, 2 runs (30 atoms, 8 k-points, spin-polarised): 2.0 to 6.2 min each on 4 vCPUs (Intel Xeon).", "PBEsol+U search for the lowest filling of the orbitals (30 atoms, 8 k-points, spin-polarised, light settings): 21 min on 4 vCPUs (Intel Xeon).", "Together these used 19 vCPU-hours."]}}